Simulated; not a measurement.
{"formula": "ScZnGa2", "space_group": "Cmcm", "property": "optical response and colour of a metal", "method": {"name": "r²SCAN", "program": "dft", "known_error": "In our tests on 21 metals, its reflectance near 633 nm missed the measured one by 4 percentage points in the median, but by 19 to 28 in copper, TiN and AuAl₂, and in an earlier test by 38 in VN."}, "notes": ["The spectrum is that of independent particles, without local fields or spin–orbit coupling. The free electrons' damping isn't calculated, but taken as 0.1 eV. The transitions between bands are smeared by 0.1 eV, and their lifetimes, which would smooth peaks and dips, are left out.", "A reflectance is a flat surface's at normal incidence, and the colour is that of its mirror reflection in daylight. They and ε are means over polarisations. The film is free-standing and has that mean ε, and the sunlight is AM1.5G. The sphere is far smaller than the wavelength, and a value for a range is a mean over photon energy. The dip is the lowest clear local minimum from 390 to 750 nm, and its place is only rough.", "The lowest plasmon is taken as the first energy at which ε₁ rises through zero with an ε₂ under 2, or under 5 if that zero is sharp. The strongest peak of energy loss can lie far higher. Over 8 eV ε₁ often grazes zero, so the plasmon can be many eV wide, and another zero could have counted. Its energy hasn't been tested against measurement."], "values": {"unscreened_plasma_energy_of_free_electrons_eV": 4.39, "least_unscreened_plasma_energy_over_polarisations_eV": 4.08, "polarisation_of_plasmon_and_onset": "along b", "lowest_plasmon_eV": 14.26, "interband_onset_eV": null, "reflectance_percent": {"450 nm": 55, "550 nm": 54, "633 nm": 55, "650 nm": 56}, "permittivity_at_633_nm": {"ε1": 3.6, "ε2": 25}, "dip_in_reflectance": {"wavelength_nm": 520, "reflectance_percent": 54}, "interband_ε2": {"0.5 eV": 37, "0.75 eV": 38, "1 eV": 39, "1.25 eV": 27, "1.5 eV": 26, "2 eV": 24, "3 eV": 24, "5 eV": 8.6}, "colour_CIELAB": {"L*": 79, "a*": 1, "b*": -1, "C*": 2}, "sunlight_absorbed_by_an_opaque_piece_percent": 42, "daylight_through_a_10_nm_film_percent": 18, "width_of_hyperbolic_range_eV": 0.0, "absorption_of_a_small_sphere_in_water_um2_per_um3": {"400 to 700 nm": 10, "700 to 1350 nm": 4.4}, "mean_interband_ε2_from_800_to_2500_nm": 33}, "structure": {"cell": {"a": 4.071, "b": 10.359, "c": 6.467}, "sites": [["Sc", "4c", 0, 0.0741, 0.25], ["Zn", "4c", 0, 0.7896, 0.25], ["Ga", "8f", 0, 0.3816, 0.0512]], "relaxed_in": "r²SCAN", "starting_structure": "a calculated one from the Alexandria database"}, "ground_state": {"method": "r²SCAN", "program": "dft", "energy_above_hull_meV_per_atom": 69, "magnetic_order": "none"}, "notes_on_the_results": {"notes": ["The free electrons' plasma energy is 4.39 eV (4.1 along a, 4.9 along b and 4.1 along c). The plasmon is given for light polarised along b, where the crystal conducts best. That polarisation's ε₁ first rises through zero at 1.94 eV, but with an ε₂ of 23 that is too damped to count as a plasmon. The lowest zero that is sharp, or has little loss, is the plasmon at 14.26 eV.", "For light polarised along b, the ε₂ of the transitions between bands is already over 1 at 0.3 eV, the lowest energy that is looked at, so no onset is given. A clear window, in which it stays under 1 just above the plasmon, is looked for only where the plasmon lies under 5 eV.", "The absorption of a small sphere of it in water has no strong, clear peak between 0.5 and 5 eV, but rises to 56 μm² per μm³ by 5 eV. The sphere's plasmon needs ε₁ near −3.5 and a small ε₂.", "From 0.59 eV to 1.94 eV, ε₁ is negative for one polarisation and positive for another, and that is the widest of several such stretches. But to count as hyperbolic it has to be larger in size than ε₂ in both, and no such range is 0.05 eV wide. Within that stretch it comes nearest at 1.17 eV, where ε is 3.9 + 20i along a, −7.1 + 37i along b and −1.7 + 36i along c.", "The remaining notes are on the crystal's structure and ground state.", "The crystal lies 69 meV per atom above another structure of this formula, one from OQMD in space group P4/mmm."]}, "run_times": {"this_property": ["r²SCAN single point with independent-particle optics (8 atoms, 540 k-points, 270-point k-mesh for the optics, 101 bands, k·p interpolation between the k-points): 2.3 min on 4 vCPUs (Intel Xeon)."]}}